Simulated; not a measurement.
{"material": "amorphous SiO₂/largely crystalline HfO₂ with an oxide layer of 75% Ta and 25% Sr", "family": "dipole layers between amorphous silica and largely crystalline hafnia", "design": {"dopant": "Ta", "codopant": "Sr", "share": 25}, "added_cations_1e14_per_cm2": {"Sr": 1.81, "Ta": 5.44}, "method": "Learned potentials made this structure. NEP89 quenched the two films, and PET-MAD relaxed them, and then, with every mass set to 25 u, melted the middle of the stack at 5000 K, held it at 3200 K for 4.5 ps, cooled it to 1400 K in 9 ps and then to 100 K, and relaxed it. r²SCAN at 500 eV (PAW, Γ point, dipole correction) then relaxed it for up to 12 steps, towards 0.12 eV/Å. Atoms tagged 0 stayed where the potentials put them, and those tagged 2 moved as one body. The undoped stacks' and crystalline oxides' values were calculated beforehand in the DFT code, with the same PAW files. A threshold shift is the vacuum step of a blank, which is the same stack with a layer of HfO₂, less this stack's.", "check_against_measurements": "This method missed its check: for six elements, differences between mean shifts were 0.32 V off, where 0.25 was allowed and predicting no change gives 0.44. That supports a large change's direction, and not its size. The other quantities are unchecked. Measured with Sr alone, in other stacks: the most negative of five caps of unknown dose (Kirsch et al., Applied Physics Letters, 2008), whose shifts were 0.25 to 0.6 V in size (Sivasubramani et al., VLSI Symposium 2007).", "limits": "There is no silicon channel, gate metal or fixed charge, and the layer was put at the interface by hand. The potentials have no explicit long-range electrostatics. PET-MAD's energies favour large dipoles more than r²SCAN's do, so it probably exaggerates differences between layers. The slab's free faces can set its gap. The melt's height is fixed by an assumed volume for each oxide, which the added thickness mostly repeats.", "note": "This is one small glass. Its step scatters from glass to glass by 0.6 to 1.2 V, depending on the layer, so only the mean of many is a prediction. A state's shares are as the DFT code divides it among the atoms, and another division would give other shares.", "zero_of_the_shifts": "The blank only adds HfO₂ to HfO₂, which should shift nothing, yet its vacuum step lies 0.26 ± 0.05 V from that of the stack with no layer, for an unknown cause. So the zero of these shifts is unsure by about that much, and those from the blank were mostly more negative than the measured ones.", "threshold_shift_of_all_cells_V": {"mean": -0.465, "standard_error": 0.065, "cells": 127, "mean_from_the_stack_with_no_layer": -0.205}, "r2SCAN": {"vacuum_step_hafnia_less_silica_eV": -0.959, "slab_gap_eV": 3.552, "highest_filled_state_shares": {"O": 0.94, "Si": 0.0, "Hf": 0.05, "Ta": 0.01, "Sr": 0.0}, "lowest_empty_state_shares": {"O": 0.36, "Si": 0.01, "Hf": 0.01, "Ta": 0.62, "Sr": 0.01}, "threshold_shift_V": -0.429, "largest_force_left_eV_per_angstrom": 0.098, "dopants": {"Sr": {"effective_coordination_number": 4.77, "oxygen_bond_angstrom": 2.533, "share_of_its_oxygens_on_Si": 0.4, "share_of_its_oxygens_on_Hf": 0.6}, "Ta": {"effective_coordination_number": 4.79, "oxygen_bond_angstrom": 1.918, "share_of_its_oxygens_on_Si": 0.25, "share_of_its_oxygens_on_Hf": 0.46}}, "Si_O_Si_bridges": 44, "oxygens_on_one_Si": 8, "O_O_bonds": 0}, "structure_from_the_learned_potentials": {"cell_angstrom": [10.5, 10.5, 30.0], "elements": "O O O Si O O Si Si O O O O O O Si O O Si Si O O O Si O O Si Si Si Si O O O Si Si O O O O O O O O O Si O Si O O O O O O Si Si Si O Si O Si O Si O O Si O Si Si O O O O O O O Hf O O O Hf O O O Hf O O O O Hf Hf Hf O Hf Hf Hf O Hf Hf O Hf O Hf Hf O O O Hf Hf O O O O O Hf O O O Hf O O O Hf Hf O Hf O Hf Hf O O O O O O O O O Hf O O O O O O O Ta Ta Ta O Ta O O O Sr O O O Ta O O O O O O Sr O O Ta O O", "tags": "0010101110110011100001100000111101010111100011001100110001111111000011002121222112111212221121211121112122122111121222122221211111122211222212121111111111111111111111111", "positions_angstrom": [[1.993, 1.491, 9.079], [4.124, 2.274, 7.682], [6.441, 6.063, 14.064], [9.264, 4.665, 6.158], [9.809, 9.824, 12.504], [5.684, 2.677, 5.651], [4.932, 9.131, 9.537], [6.036, 2.634, 12.828], [8.608, 8.989, 10.425], [8.797, 4.752, 7.713], [10.017, 1.787, 11.508], [1.041, 5.933, 10.173], [2.145, 7.383, 8.143], [10.11, 0.345, 8.835], [7.74, 6.106, 12.924], [8.495, 7.568, 12.874], [4.64, 5.738, 10.401], [0.971, 0.713, 8.072], [4.201, 2.12, 6.077], [4.209, 0.537, 5.715], [8.827, 8.846, 6.168], [5.408, 1.161, 12.823], [8.674, 10.292, 9.423], [0.707, 1.694, 6.789], [6.186, 9.282, 6.147], [2.077, 8.446, 6.91], [9.853, 7.606, 6.478], [4.667, 9.713, 6.535], [5.657, 10.118, 12.308], [2.135, 7.495, 12.087], [8.723, 4.996, 13.542], [6.746, 5.004, 9.098], [0.854, 7.152, 9.107], [8.531, 2.211, 11.067], [7.365, 2.613, 7.782], [3.121, 2.135, 16.081], [4.688, 10.034, 8.124], [3.47, 8.771, 10.147], [2.829, 4.922, 11.969], [0.88, 8.488, 10.088], [1.922, 10.241, 11.823], [10.065, 7.369, 8.104], [2.804, 2.816, 5.504], [7.881, 3.848, 8.7], [5.558, 10.1, 10.668], [6.012, 4.748, 15.054], [1.689, 9.894, 7.514], [1.978, 3.761, 7.781], [3.498, 3.39, 9.974], [7.049, 6.091, 11.435], [3.549, 8.567, 6.234], [7.71, 10.076, 8.171], [2.153, 8.783, 11.061], [4.052, 4.407, 11.069], [2.926, 2.761, 8.65], [8.186, 3.61, 5.485], [1.425, 3.113, 6.395], [5.872, 7.729, 9.455], [8.494, 8.995, 12.066], [7.948, 0.966, 10.26], [6.149, 6.193, 10.056], [7.576, 2.581, 12.306], [4.745, 9.088, 13.085], [1.609, 5.969, 11.743], [9.304, 6.249, 5.742], [7.235, 2.443, 6.16], [7.643, 9.903, 6.56], [7.726, 0.898, 5.869], [8.651, 3.446, 10.039], [5.179, 3.638, 11.906], [0.268, 4.088, 5.825], [0.856, 7.983, 5.926], [8.318, 4.915, 24.462], [4.06, 9.712, 18.49], [1.773, 3.162, 24.086], [6.71, 10.12, 18.625], [8.315, 1.416, 24.458], [0.302, 10.164, 22.701], [9.688, 8.413, 22.988], [4.167, 1.51, 20.844], [6.817, 8.414, 20.464], [0.3, 3.165, 22.699], [5.525, 8.266, 18.856], [9.408, 1.358, 20.877], [6.894, 4.889, 20.73], [3.025, 10.17, 22.503], [2.202, 9.818, 16.295], [1.774, 10.163, 24.089], [1.774, 6.662, 24.082], [7.025, 6.663, 24.09], [9.543, 2.928, 18.84], [2.936, 3.115, 20.139], [4.44, 8.415, 22.985], [3.149, 10.378, 20.293], [3.068, 8.415, 24.455], [7.892, 10.293, 20.429], [7.992, 6.653, 20.442], [3.973, 8.432, 20.743], [7.021, 3.162, 24.087], [5.17, 0.289, 16.2], [0.213, 5.062, 19.131], [2.938, 3.958, 16.675], [0.625, 1.414, 24.515], [6.769, 6.554, 18.7], [3.068, 4.912, 24.453], [9.688, 1.413, 22.987], [0.246, 1.216, 19.31], [5.877, 8.417, 24.515], [5.55, 3.162, 22.697], [4.175, 3.691, 18.377], [7.135, 3.665, 18.55], [0.544, 0.148, 14.49], [8.049, 3.108, 20.382], [3.027, 6.665, 22.499], [0.873, 2.555, 13.436], [5.553, 6.665, 22.7], [4.435, 1.412, 22.987], [0.627, 4.916, 24.512], [1.371, 6.9, 19.261], [8.276, 10.164, 22.504], [7.023, 10.163, 24.087], [9.686, 4.914, 22.988], [8.318, 8.413, 24.46], [5.606, 4.916, 19.137], [0.627, 8.411, 24.513], [2.98, 6.481, 20.399], [10.492, 8.423, 19.176], [7.171, 4.7, 16.198], [9.33, 6.746, 18.938], [1.52, 1.822, 20.676], [6.932, 1.501, 20.482], [8.275, 6.663, 22.504], [0.302, 6.663, 22.693], [5.876, 4.913, 24.512], [1.292, 9.828, 19.769], [1.761, 4.79, 20.55], [4.439, 4.913, 22.983], [5.874, 1.413, 24.513], [3.021, 3.159, 22.5], [3.067, 1.415, 24.463], [4.269, 4.844, 20.782], [8.272, 3.167, 22.503], [1.63, 3.886, 18.197], [5.554, 10.164, 22.694], [3.398, 0.491, 17.028], [0.084, 4.096, 14.138], [0.552, 0.715, 12.694], [9.317, 10.154, 18.959], [0.021, 10.067, 16.199], [8.585, 9.736, 15.956], [1.406, 4.579, 15.358], [4.258, 6.587, 18.81], [4.551, 7.812, 14.929], [9.402, 8.36, 20.905], [0.236, 1.033, 17.223], [4.549, 5.09, 15.705], [6.934, 10.398, 16.813], [6.018, 3.32, 14.296], [7.236, 9.819, 12.622], [9.641, 4.927, 17.307], [0.539, 5.448, 12.798], [9.463, 4.904, 20.768], [9.394, 3.165, 15.358], [8.314, 6.974, 16.664], [0.047, 8.402, 17.102], [6.183, 8.405, 16.814], [8.489, 3.458, 17.041], [2.683, 1.291, 18.615], [7.674, 1.619, 16.862]]}, "structure_after_r2SCAN": {"cell_angstrom": [10.5, 10.5, 30.0], "elements": "O O O Si O O Si Si O O O O O O Si O O Si Si O O O Si O O Si Si Si Si O O O Si Si O O O O O O O O O Si O Si O O O O O O Si Si Si O Si O Si O Si O O Si O Si Si O O O O O O O Hf O O O Hf O O O Hf O O O O Hf Hf Hf O Hf Hf Hf O Hf Hf O Hf O Hf Hf O O O Hf Hf O O O O O Hf O O O Hf O O O Hf Hf O Hf O Hf Hf O O O O O O O O O Hf O O O O O O O Ta Ta Ta O Ta O O O Sr O O O Ta O O O O O O Sr O O Ta O O", "tags": "0010101110110011100001100000111101010111100011001100110001111111000011002121222112111212221121211121112122122111121222122221211111122211222212121111111111111111111111111", "positions_angstrom": [[1.993, 1.491, 9.079], [4.124, 2.274, 7.682], [6.502, 6.19, 13.894], [9.264, 4.665, 6.158], [9.837, 9.975, 12.517], [5.684, 2.677, 5.651], [4.983, 9.146, 9.51], [6.086, 2.731, 12.781], [8.627, 9.071, 10.45], [8.797, 4.752, 7.713], [10.068, 1.857, 11.405], [1.092, 5.942, 10.161], [2.145, 7.383, 8.143], [10.11, 0.345, 8.835], [7.812, 6.214, 12.805], [8.535, 7.694, 12.853], [4.672, 5.807, 10.348], [0.971, 0.713, 8.072], [4.201, 2.12, 6.077], [4.209, 0.537, 5.715], [8.827, 8.846, 6.168], [5.411, 1.279, 12.738], [8.666, 10.34, 9.419], [0.707, 1.694, 6.789], [6.186, 9.282, 6.147], [2.077, 8.446, 6.91], [9.853, 7.606, 6.478], [4.667, 9.713, 6.535], [5.672, 10.226, 12.265], [2.237, 7.56, 12.033], [8.792, 5.088, 13.382], [6.728, 4.998, 9.051], [0.854, 7.152, 9.107], [8.561, 2.259, 11.049], [7.365, 2.613, 7.782], [3.356, 2.369, 15.849], [4.688, 10.034, 8.124], [3.523, 8.756, 10.081], [2.895, 4.971, 11.95], [0.901, 8.498, 10.067], [1.996, 10.304, 11.661], [10.065, 7.369, 8.104], [2.804, 2.816, 5.504], [7.881, 3.848, 8.7], [5.602, 10.13, 10.627], [6.108, 4.928, 14.921], [1.689, 9.894, 7.514], [1.978, 3.761, 7.781], [3.51, 3.428, 9.956], [7.144, 6.205, 11.31], [3.549, 8.567, 6.234], [7.71, 10.076, 8.171], [2.211, 8.817, 10.984], [4.104, 4.466, 11.017], [2.926, 2.761, 8.65], [8.186, 3.61, 5.485], [1.425, 3.113, 6.395], [5.924, 7.764, 9.367], [8.524, 9.133, 12.085], [7.946, 1.038, 10.224], [6.187, 6.237, 9.98], [7.638, 2.608, 12.314], [4.73, 9.221, 13.028], [1.702, 6.045, 11.708], [9.304, 6.249, 5.742], [7.235, 2.443, 6.16], [7.643, 9.903, 6.56], [7.726, 0.898, 5.869], [8.656, 3.509, 10.042], [5.289, 3.734, 11.804], [0.268, 4.088, 5.825], [0.856, 7.983, 5.926], [8.611, 5.229, 24.226], [4.357, 10.032, 18.295], [2.067, 3.476, 23.85], [7.001, 10.378, 18.412], [8.609, 1.73, 24.222], [0.595, 10.478, 22.465], [9.982, 8.727, 22.751], [4.454, 1.83, 20.607], [7.108, 8.703, 20.266], [0.593, 3.479, 22.463], [5.792, 8.568, 18.682], [9.711, 1.639, 20.632], [7.164, 5.189, 20.505], [3.318, 10.484, 22.267], [2.496, 10.012, 16.136], [2.068, 10.477, 23.852], [2.068, 6.976, 23.846], [7.318, 6.977, 23.854], [9.727, 3.162, 18.598], [3.193, 3.414, 19.934], [4.734, 8.729, 22.748], [3.414, 10.707, 20.072], [3.362, 8.729, 24.218], [8.211, 10.566, 20.188], [8.262, 6.94, 20.213], [4.266, 8.733, 20.51], [7.314, 3.476, 23.851], [5.422, 0.566, 15.97], [0.47, 5.368, 18.905], [3.102, 4.148, 16.491], [0.919, 1.728, 24.278], [7.024, 6.845, 18.491], [3.362, 5.226, 24.216], [9.981, 1.727, 22.751], [0.548, 1.514, 19.05], [6.17, 8.731, 24.279], [5.844, 3.476, 22.46], [4.374, 4.003, 18.183], [7.312, 3.891, 18.378], [0.87, 0.235, 14.32], [8.294, 3.373, 20.176], [3.32, 6.979, 22.262], [0.971, 2.674, 13.275], [5.846, 6.979, 22.464], [4.729, 1.726, 22.751], [0.921, 5.23, 24.276], [1.639, 7.178, 19.018], [8.569, 10.478, 22.267], [7.317, 10.477, 23.85], [9.98, 5.228, 22.751], [8.612, 8.727, 24.224], [5.847, 5.217, 18.919], [0.921, 8.725, 24.277], [3.25, 6.793, 20.166], [10.778, 8.709, 18.938], [7.286, 4.93, 16.047], [9.588, 7.048, 18.698], [1.817, 2.071, 20.461], [7.219, 1.754, 20.301], [8.568, 6.977, 22.268], [0.596, 6.977, 22.457], [6.17, 5.227, 24.275], [1.571, 10.116, 19.525], [2.031, 5.105, 20.313], [4.733, 5.227, 22.746], [6.168, 1.727, 24.277], [3.315, 3.473, 22.263], [3.36, 1.729, 24.226], [4.542, 5.175, 20.561], [8.566, 3.481, 22.266], [1.799, 4.05, 18.032], [5.848, 10.478, 22.458], [3.663, 0.739, 16.812], [0.203, 4.205, 14.011], [0.668, 0.808, 12.55], [9.616, 10.435, 18.666], [0.256, 10.299, 16.026], [8.836, 10.011, 15.725], [1.55, 4.69, 15.204], [4.507, 6.898, 18.571], [4.588, 8.019, 14.931], [9.694, 8.679, 20.662], [0.555, 1.313, 16.972], [4.654, 5.318, 15.565], [7.17, 10.642, 16.588], [6.058, 3.463, 14.228], [7.248, 9.942, 12.629], [9.825, 5.184, 17.086], [0.6, 5.643, 12.769], [9.742, 5.195, 20.524], [9.503, 3.32, 15.208], [8.542, 7.228, 16.421], [0.314, 8.617, 16.866], [6.412, 8.673, 16.615], [8.65, 3.707, 16.892], [2.946, 1.576, 18.389], [7.88, 1.865, 16.703]]}, "run_times": ["melt and quench of 2 cells with the learned potential PET-MAD, 64 runs (169 atoms): 2,132 to 3,980 s each on 4 vCPUs (AMD EPYC, Intel Xeon).", "r²SCAN relaxation, 128 runs (169 atoms): 130 to 752 s each on 16 vCPUs (AMD EPYC, Intel Xeon).", "HSE06 single point, 4 runs (169 atoms): 419 to 652 s each on 16 vCPUs (AMD EPYC)."]}